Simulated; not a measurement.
{"formula": "NaSnGeCl5", "space_group": "C2/c", "property": "point defect", "of": {"defect": "Ge vacancy"}, "method": {"name": "r²SCAN+rVV10 supercell at one k-point, searched from several starting structures in PBEsol, corrected for its size, and set against HSE06's band edges", "program": "VASP 6.6.1, with our DFT code for the band edges and the permittivity, and pydefect 0.10.1 for the correction"}, "notes": ["Only the nearest neighbours are listed, so longer bonds may be left out.", "The remaining notes are on the crystal's structure and ground state.", "The gap of a halide in r²SCAN+rVV10 is typically 25 to 35% too narrow, by our tests."], "caution": "Some of these results are doubtful; see the notes after them.", "structure": {"cell": {"a": 9.75, "b": 11, "c": 8.993, "beta": 112.33}, "sites": [["Na", "4c", 0.25, 0.25, 0], ["Sn", "4e", 0, 0.0423, 0.25], ["Ge", "4e", 0, 0.4873, 0.25], ["Cl", "4e", 0, 0.8158, 0.25], ["Cl", "8f", 0.017, 0.3416, 0.0734], ["Cl", "8f", 0.1989, 0.0082, 0.0823]], "relaxed_in": "r²SCAN+rVV10", "starting_structure": "a calculated one from the Alexandria database"}, "values": {"stable_charges": null, "transition_levels": null, "formation_energy_with_fermi_level_at_valence_band_top_eV": null, "formation_energy_with_fermi_level_in_mid_gap_eV": null}, "ground_state": {"method": "r²SCAN+rVV10", "program": "our DFT code", "energy_above_hull_meV_per_atom": 55, "magnetic_order": "none"}, "notes_on_the_results": {"notes": ["By its imaginary polar vibration the perfect crystal would distort at 0 K, and these numbers are for the undistorted form.", "Charges from +2 to −2 were calculated, in a supercell of 48 atoms whose images lie 10.5 Å apart. There, at one mean-value k-point, away from Γ, VASP relaxed 18 defect structures with PBEsol, and then, with r²SCAN+rVV10, the best at each charge that the defect held. A relaxation stops, often at its first step in the second functional, once it is predicted to gain under 4 meV more in the first or 8 meV in the second, and that gain is counted. One that runs out of steps may have up to 50 meV left. The size correction (after Kumagai and Oba) uses a static permittivity taken as 6 to over 200 by axis. In our DFT code's perturbation theory with r²SCAN a polar vibration is imaginary, at 73i cm⁻¹, so the crystal has no static permittivity of its own, and that vibration is taken as real and very soft.", "The band edges are HSE06's, by our DFT code, 3.3 eV apart. Aligned by the mean electrostatic potential, HSE06's valence-band top lies 0.32 eV below r²SCAN+rVV10's, and its conduction-band bottom 0.29 eV above r²SCAN+rVV10's, whose gap is 2.72 eV with the supercell's settings. These values leave out spin–orbit coupling, which narrows the ground state's gap by 0.03 eV. Unless it is said below, a deep level stays put while those edges move, so its depth changes by that edge's shift.", "The defect's levels aren't settled, since at a charge of +2, 0 and −2 the whole cell rearranged. Started from the same rearrangement, the perfect supercell gains nothing that matters in PBEsol, so the rearrangement is the defect's own, and reaches too far for this cell.", "The study goes on without counting those runs of the defect, so none of the numbers below is settled. That leaves no calculated state at a charge of +2 and −2, though one there may be stable. It may lie far lower, so any formation energy below may be far too high, and any charge beyond those that were calculated is a guess. Started from the distortion around one of the defect's states, the perfect supercell falls by 0.11 eV in PBEsol, and each state's energy may hold a gain of that kind. As the Fermi level rises through the gap, the defect's charge goes from +1 to 0, then −1. (+1/0) lies 0.57 eV above the valence-band top and 2.76 eV below the conduction-band bottom. (0/−1) lies 0.78 eV above the valence-band top and 2.55 eV below the conduction-band bottom.", "At a charge of −1, with one unpaired electron and 94% of the atoms' spin on two Cl, its 4 nearest Cl (at first 2.31 to 2.75 Å away) move about 0.05 Å outwards. At a charge of 0, one Cl atom nearby moves 1.0 Å towards the site, and then has 1 Cl at 2.01 Å, while one other Cl atom moves 0.6 Å. At a charge of +1, with one unpaired electron and 54% of the atoms' spin on one Ge and one Cl, one Cl atom nearby moves 1.2 Å, and then has 1 Cl at 2.00 Å, while 2 other Cl atoms move 0.6 to 0.7 Å.", "Formation energy, not settled: 1.73 eV with the Fermi level in mid-gap (2.05 eV at the valence-band top and 0.07 eV at the conduction-band bottom), under the conditions of growth that favour the defect most, with a chemical potential, counted from the element at 0 K, of 0.00 eV for Ge, in equilibrium with elemental Ge. These energies put the crystal 55 meV per atom above its competing phases of other formulas, so it is taken as level with them, which narrows the chemical potentials' range or fixes them.", "At a charge of 0 the defect can capture an electron from the conduction-band bottom, which frees 2.55 eV. Its luminescence isn't settled, since its levels aren't, so these numbers are only for information. The atoms then move, by 9.2 amu^½ Å in mass-weighted distance, and give 2.38 eV to phonons, so the emission peaks at 0.17 eV. Of that relaxation, 0.38 eV is the correction for the cell's size, mostly for the ions' polarisation beyond it. The motion and its forces are only those within the cell. By the forces that set off that motion, the phonons' mean energy is 40 meV, and so the Huang–Rhys factor is 59. That makes the band 0.73 eV wide at half its height in the cold, and 0.90 eV at 300 K. The two states' parabolas cross 0.00 eV up, which is the classical barrier to capture without light. Any error in HSE06's gap passes into these energies.", "At a charge of +2, 0 and −2 at least one starting structure didn't settle, or rearranged the whole cell, and is left out. At a charge of 0 or above, the vacancy's holes can bond the anions around it in many ways. So further starting structures brought those anions together, or moved one towards the empty site. The most promising new structures, if any, were also relaxed in r²SCAN+rVV10, and count where it finds them clearly lower. A still lower one isn't ruled out.", "These further numbers aren't settled. States at a charge of +2, 0 and −2 aren't counted, since the whole cell rearranged. If they are counted, then by r²SCAN+rVV10's own states, at +2, +1, 0, −1 and −2, (+2/0) lies 0.53 eV above the valence-band top, and (0/−2) lies 1.44 eV above the valence-band top. The formation energy in mid-gap is then 0.44 eV, under the conditions of growth that favour the defect most."], "on_the_method": {"known_error": "This sort of defect wasn't checked systematically, but donors' levels deeper than 0.1 eV were 0.4 eV from measured ones on average, and anion vacancies' 0.6 eV; formation energies were 0.5 eV off for Schottky and Frenkel pairs, nearly all in halides, and a like calculation of neutral oxygen vacancies was 0.8 eV off."}}, "run_times": {"this_property": ["Our DFT code, r²SCAN single point (16 atoms, 3×3×3 k-mesh): 10 s on 4 vCPUs (Intel Xeon).", "Our DFT code, r²SCAN single point (16 atoms, 100 k-points): 6 s on 16 vCPUs (AMD EPYC).", "Our DFT code, r²SCAN single point with band energies (16 atoms, 3×3×3 k-mesh, bands at 45 k-points): 13 s on 16 vCPUs (Intel Xeon).", "Our DFT code, r²SCAN single point with band energies, 2 runs (16 atoms): 10 s (3×3×3 k-mesh, bands at 16 k-points) and 20 s (45 k-points, bands at 4 k-points) on 4 vCPUs.", "Our DFT code, HSE06 single point with band energies (16 atoms, 3×3×3 k-mesh, bands at 2 k-points): 4.2 min on 16 vCPUs (Intel Xeon).", "Our DFT code, r²SCAN DFPT Γ-point phonons, permittivity and Born charges with their ground state (16 atoms, 36 k-points, further k-points of its own for the field's response): 64 s on 16 vCPUs (Intel Xeon).", "pydefect, finite-size charge corrections, 17 runs: 2 to 3 s each on 4 vCPUs (Intel Xeon), summing to 50 s.", "Its runs, timed or not, include those on the perfect crystal, and any on an element, but not those behind its hull of competing phases."]}}